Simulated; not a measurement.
{"property": "core-level binding energies and their shifts (XPS)", "surface": "α-cristobalite SiO₂(101) with 4.9 single silanols per nm²", "species": "AlEt2Cl (chlorodiethylaluminium), adsorbed whole. Its Al is bonded to 1 O of the surface. It accepts 2 hydrogen bonds.", "structure_from": "r²SCAN+rVV10 in our DFT code relaxed it, after a search with a learned potential. It's the lowest structure found in which the adsorbate stays whole, and its reactions, which may lead lower, weren't searched for. In that functional it lies at -1.56 eV from the clean slab and the free adsorbate.", "series": ["Core levels after adsorption of compounds of Al on α-cristobalite SiO₂(101) with 4.9 single silanols per nm², changing the ligands", "Core levels after adsorption of AlEt2Cl on the metals, nitrides and oxides that meet in selective deposition, changing the surface"], "slab": "The slab was cut from the bulk crystal, with two sheets of tetrahedra. Its lowest layers are held at the bulk's places, and their cut bonds are capped with H. Its top was annealed with the learned potential PET-MAD-S 1.6, and r²SCAN+rVV10 then chose among several forms. Here its cell has 64 O, 32 Si, 26 H, Al, 4 C and Cl in all, on 1.63 nm², which makes 0.61 of the added species per nm².", "definition": "A binding energy is the energy that takes one electron out of that atom's core shell, with the other electrons relaxed and the nuclei held, as in the main line of an X-ray photoelectron spectrum (XPS). It counts from the clean face's vacuum level, with the substrate's own lines held where they are on the clean face, as spectra are aligned in practice. A measured spectrum counts from the sample's Fermi level, and so lies several eV lower, so it's the distances between the lines here, the substrate's included, that compare with one. A shift is this line less the other, so that a positive one is a higher binding energy. Its initial-state part is the change in the depth of the shell's Kohn–Sham level without a hole, and its final-state part is the rest, which is negative where the hole is better screened. Satellites, multiplets and vibrations are left out.", "method": "Plane-wave PAW DFT in VASP 6.6.1, in r²SCAN, HSE06 and PBEsol, all on that one structure, with a cutoff of 450 eV, real-space projectors, Gaussian smearing of 0.05 eV, the Γ point, and the Coulomb kernel cut off across the vacuum. The PAW files are O, Si_GW, H, Al_GW, C and Cl_GW. Each energy is the difference of two self-consistent total energies, with and without the hole (ΔSCF). The hole is spherical and has no spin, and the rest of the core is frozen. The runs have no spin. The electron leaves the slab. Our own classical correction turns the thin slab, with a hole in every cell, into a thick solid with one hole. It treats the hole as a charge in a layered dielectric (after Komsa and Pasquarello, Phys. Rev. Lett. 110, 095505, 2013), whose permittivity is the slab's own answer to a field in r²SCAN. With a hole the bands' fillings are held, with few or no empty bands, so VASP's warnings of too few bands and of their order are expected. The energy is minimised until a step gains under 3 meV, or for at most 16 steps (twice, if those still gain over 30), in PBEsol from the ground state's orbitals, and then in each other functional from the last one's. That aims at the state which grows out of the ground state, though where the hole pulls an empty level down, electrons can drift into it. Charges are Bader's, from critic2, and count the hole's own. They're only a rough guide to a shift, since a hole makes its atom's basin swell, and the border between two atoms of one element moves easily. So a species' gain of Bader electrons overstates what the hole draws from the slab, most of all where its atom is bonded to the surface. A bond here is a distance within about 0.4 Å of the sum of two covalent radii.", "scale": "The calculation gives only differences, so each functional is made to match one measured line of each element, which no shift depends on: Al 2p3/2 at 72.7 eV from the Fermi level in aluminium (as given by Preobrajenski et al., 2021), with HSE06 made to match r²SCAN on AlCl3 gas instead; Cl 2p3/2 at 207.39 eV in HCl gas (as given by Beach, 1985); C 1s at 290.84 eV in CH4 gas (as given by Wang and Chong, 2025); O 1s at 539.9 eV in H2O gas (as given by Ozaki et al., 2016); Si 2p3/2 at 107.1 eV in SiH4 gas (our estimate from the 107.3 eV that Ozaki et al., 2016 give for Si 2p, which we take for the doublet's centre). ", "known_errors": "Our lab check was on OH, water and small molecules on oxides, half of them on TiO₂. r²SCAN missed 14 measured shifts between two lines of one element in one sample by 0.30 eV on average, or 11% of their mean size (HSE06 by 0.31 eV and PBEsol by 0.29 eV), and by 1.1 at most, and had the right sign in 14 of the 14 of 0.2 eV or more. It missed 4 distances between lines of unlike elements by 0.34 eV on average, or 0.16% (HSE06 by 0.26 eV and PBEsol by 0.53 eV), and by 0.5 at most. That met our own marks. It had no case like this one, with such a species on this sort of substrate, so these values' errors may be larger. The scale of Al is set in a metallic crystal, and carries over to other materials less well. On such scales r²SCAN's binding energies of gases were off from measurements by -0.1 to +0.1 eV for Sn, -1.2 to -0.3 eV for Ti, -1.1 to -0.3 eV for Cr, +0.3 to +0.4 eV for Fe and +0.2 to +0.9 eV for Co (at most 0.3%), and no other element was tested. A distance between such a line and another element's has that error too, and shifts between like compounds should be surer. On the molecules by which we chose the PAW files, r²SCAN's shifts differed on average from those of all-electron PySCF, whose whole core relaxes, by 0.15 eV for Al (6%; 6 molecules; 0.09 eV in the final-state part alone), 0.09 eV for Cl (3%; 7 molecules; 0.03 eV in the final-state part alone), 0.05 eV for C (1%; 10 molecules; 0.03 eV in the final-state part alone), 0.03 eV for O (2%; 8 molecules; 0.05 eV in the final-state part alone) and 0.18 eV for Si (7%; 6 molecules; 0.11 eV in the final-state part alone). In tests on a few insulators and semiconductors, a line moved by 0.03 eV on average and 0.16 at most with the holes twice as far apart, at the same coverage (21 holes, in PBEsol); by 0.03 eV on average and 0.10 at most with a thicker slab (9 holes, in PBEsol); by 0.01 eV on average and 0.08 at most with a finer k-mesh (15 holes, in PBEsol); by 0.03 eV on average and 0.13 at most with a cutoff of 600 eV and exact projectors (9 holes, in r²SCAN). Between our thin slabs of one compound, the distance of the substrate's own lines from each other varies by up to about 0.4 eV (0.7 in SrTiO₃). No shift of a surface species from a free molecule was checked against measurements, and such a one also has the error of the face's vacuum level. The lines are for this coverage, and include the field of the species in the other cells. In three PBEsol tests outside metals, a quarter of the coverage moved a line by 0.14 to 0.37 eV, or 14 to 27% of the species' change to the vacuum level. A line also depends on its structure: bonds 0.02 Å shorter moved one molecule's Hf 4f by 0.22 eV.", "substrate": {"about": "Its own lines are of a hole on one atom near the clean slab's middle, which is only 4 Å under its outermost atoms, moved by their initial-state shifts to the mean of that element's atoms there.", "binding_energy_eV": {"Si 2p3/2": {"r²SCAN": 108.64, "HSE06": 108.69, "PBEsol": 108.4}, "O 1s": {"r²SCAN": 537.97, "HSE06": 537.95, "PBEsol": 537.94}}, "electronic_permittivity_in_the_slab's_middle_in_r²SCAN": 2.2, "change_of_the_vacuum_level_from_the_clean_face's_in_r²SCAN_eV": 0.2}, "lines": [{"line": "Al 2p3/2", "atom": "Al1", "which_is": "Al in AlEt2Cl, bonded to 2 C and Cl, and to O of the surface", "atoms_like_it_with_itself": 1, "bond_lengths_ang": {"C": [1.95, 1.97], "Cl": [2.22], "surface O": [1.94]}, "height_over_the_clean_face's_outermost_heavy_atom_ang": 1.8, "binding_energy_eV": {"r²SCAN": 78.98, "HSE06": 78.94, "PBEsol": 78.85}, "shifts": [{"from": "free AlEt2Cl's Al bonded to 2 C and Cl", "eV": {"r²SCAN": -1.12, "HSE06": -1.15, "PBEsol": -1.16}, "initial-state_part_in_r²SCAN_eV": -0.4, "final-state_part_in_r²SCAN_eV": -0.72}], "in_r²SCAN": {"bader_charge_without_and_with_the_hole_e": [2.31, 2.4], "species'_gain_of_bader_electrons_with_the_hole": 0.13, "correction_for_the_hole's_images_already_included_eV": 2.24}}, {"line": "Cl 2p3/2", "atom": "Cl2", "which_is": "Cl in AlEt2Cl, bonded to Al", "atoms_like_it_with_itself": 1, "bond_lengths_ang": {"Al": [2.22]}, "hydrogen_bonds": ["accepted from O, 2.57 Å from the H", "accepted from O, 2.24 Å from the H"], "height_over_the_clean_face's_outermost_heavy_atom_ang": 1.9, "binding_energy_eV": {"r²SCAN": 204.6, "HSE06": 204.56, "PBEsol": 204.61}, "shifts": [{"from": "free AlEt2Cl's Cl bonded to Al", "eV": {"r²SCAN": -0.66, "HSE06": -0.66, "PBEsol": -0.65}, "initial-state_part_in_r²SCAN_eV": 0.09, "final-state_part_in_r²SCAN_eV": -0.75}], "in_r²SCAN": {"bader_charge_without_and_with_the_hole_e": [-0.81, 0.0], "species'_gain_of_bader_electrons_with_the_hole": 0.1, "correction_for_the_hole's_images_already_included_eV": 2.24}}, {"line": "C 1s", "atom": "C3", "which_is": "C in AlEt2Cl, bonded to 2 H, C and Al", "atoms_like_it_with_itself": 1, "bond_lengths_ang": {"H": [1.1, 1.1], "C": [1.54], "Al": [1.95]}, "height_over_the_clean_face's_outermost_heavy_atom_ang": 2.9, "binding_energy_eV": {"r²SCAN": 288.68, "HSE06": 288.73, "PBEsol": 288.81}, "shifts": [{"from": "free AlEt2Cl's C bonded to 2 H, C and Al", "eV": {"r²SCAN": -1.13, "HSE06": -1.14, "PBEsol": -1.13}, "initial-state_part_in_r²SCAN_eV": -0.62, "final-state_part_in_r²SCAN_eV": -0.51}], "in_r²SCAN": {"bader_charge_without_and_with_the_hole_e": [-0.68, -1.34], "species'_gain_of_bader_electrons_with_the_hole": 0.06, "correction_for_the_hole's_images_already_included_eV": 2.33}}, {"line": "C 1s", "atom": "C4", "which_is": "C in AlEt2Cl, bonded to 2 H, C and Al", "atoms_like_it_with_itself": 1, "bond_lengths_ang": {"H": [1.1, 1.1], "C": [1.54], "Al": [1.97]}, "height_over_the_clean_face's_outermost_heavy_atom_ang": 1.6, "binding_energy_eV": {"r²SCAN": 288.96, "HSE06": 289.01, "PBEsol": 289.07}, "shifts": [{"from": "free AlEt2Cl's C bonded to 2 H, C and Al", "eV": {"r²SCAN": -0.83, "HSE06": -0.84, "PBEsol": -0.85}, "initial-state_part_in_r²SCAN_eV": -0.14, "final-state_part_in_r²SCAN_eV": -0.69}], "in_r²SCAN": {"bader_charge_without_and_with_the_hole_e": [-0.59, -1.33], "species'_gain_of_bader_electrons_with_the_hole": 0.08, "correction_for_the_hole's_images_already_included_eV": 2.22}}, {"line": "C 1s", "atom": "C5", "which_is": "C in AlEt2Cl, bonded to 3 H and C", "atoms_like_it_with_itself": 1, "bond_lengths_ang": {"H": [1.09, 1.09, 1.09], "C": [1.54]}, "height_over_the_clean_face's_outermost_heavy_atom_ang": 2.6, "binding_energy_eV": {"r²SCAN": 289.55, "HSE06": 289.56, "PBEsol": 289.57}, "shifts": [{"from": "free AlEt2Cl's C bonded to 3 H and C (the mean of 2 such atoms, at 290.62 eV in r²SCAN, which lie from 290.53 to 290.70)", "eV": {"r²SCAN": -1.07, "HSE06": -1.07, "PBEsol": -1.07}, "initial-state_part_in_r²SCAN_eV": -0.44, "final-state_part_in_r²SCAN_eV": -0.63}], "in_r²SCAN": {"bader_charge_without_and_with_the_hole_e": [0.0, -1.1], "species'_gain_of_bader_electrons_with_the_hole": 0.05, "correction_for_the_hole's_images_already_included_eV": 2.32}}, {"line": "C 1s", "atom": "C6", "which_is": "C in AlEt2Cl, bonded to 3 H and C", "atoms_like_it_with_itself": 1, "bond_lengths_ang": {"H": [1.09, 1.09, 1.09], "C": [1.54]}, "height_over_the_clean_face's_outermost_heavy_atom_ang": 1.4, "binding_energy_eV": {"r²SCAN": 289.89, "HSE06": 289.9, "PBEsol": 289.88}, "shifts": [{"from": "free AlEt2Cl's C bonded to 3 H and C (the mean of 2 such atoms, at 290.62 eV in r²SCAN, which lie from 290.53 to 290.70)", "eV": {"r²SCAN": -0.72, "HSE06": -0.72, "PBEsol": -0.76}, "initial-state_part_in_r²SCAN_eV": 0.01, "final-state_part_in_r²SCAN_eV": -0.73}], "in_r²SCAN": {"bader_charge_without_and_with_the_hole_e": [-0.01, -1.09], "species'_gain_of_bader_electrons_with_the_hole": 0.06, "correction_for_the_hole's_images_already_included_eV": 2.21}}, {"line": "O 1s", "atom": "O7", "which_is": "surface O bonded to H and Si, and to Al of the species", "atoms_like_it_with_itself": 1, "bond_lengths_ang": {"H": [0.99], "Si": [1.68], "species Al": [1.94]}, "hydrogen_bonds": ["donated to O, 1.96 Å from the H"], "height_over_the_clean_face's_outermost_heavy_atom_ang": -0.1, "binding_energy_eV": {"r²SCAN": 539.56, "HSE06": 539.54, "PBEsol": 539.44}, "shifts": [{"from": "the substrate's own line", "eV": {"r²SCAN": 1.59, "HSE06": 1.59, "PBEsol": 1.5}, "initial-state_part_in_r²SCAN_eV": 1.43, "final-state_part_in_r²SCAN_eV": 0.16}], "in_r²SCAN": {"bader_charge_without_and_with_the_hole_e": [-1.55, -0.98], "correction_for_the_hole's_images_already_included_eV": 2.09}}], "agreement_of_the_functionals": {"shifts_whose_sign_they_agree_on": 7, "shifts_whose_sign_they_disagree_on": 0, "their_mean_span": "0.03 eV, or 3% of the shifts' mean size"}, "clean_face's_top_atoms'_binding_energies_in_r²SCAN_eV": ["O bonded to H and Si, 0.3 Å deep: 538.52", "O bonded to 2 Si, 1.3 Å deep: 538.13", "O bonded to 2 Si, 1.9 Å deep: 538.04", "O bonded to 2 Si, 2.9 Å deep: 537.98"], "structure": {"about": "In Å, with z along the outward normal. The atoms with lines are numbered, and the rest of the species and the slab's nearest atoms follow.", "cell_ang": [[12.857, 0.0, 0.0], [-2.052, 12.692, 0.0], [0.0, 0.0, 23.0]], "atoms": ["Al1 0.00 0.00 0.00", "Cl2 -1.27 -1.81 0.09", "C3 1.61 -0.20 1.09", "C4 -1.06 1.64 -0.20", "C5 2.35 -1.52 0.83", "C6 -0.24 2.93 -0.35", "O7 0.60 -0.31 -1.82", "H 0.40 3.09 0.52", "H -0.86 3.83 -0.46", "H 0.42 2.90 -1.22", "H -1.67 1.44 -1.09", "H -1.76 1.73 0.64", "H 1.73 -2.38 1.07", "H 2.66 -1.63 -0.21", "H 3.27 -1.60 1.43", "H 2.27 0.65 0.88", "H 1.35 -0.12 2.15", "H 0.71 -1.28 -1.97", "Si 0.73 0.57 -3.24", "H -2.86 2.69 -1.17", "H -2.72 -0.90 -1.35", "O -3.10 -0.38 -2.08", "H 0.03 -3.38 -1.47", "O 0.91 -0.56 -4.36", "O -0.62 1.39 -3.51", "O -3.49 3.25 -1.65", "O 1.97 1.58 -3.10", "O 4.32 -3.26 -1.67", "O -1.80 4.83 -3.05", "O 0.61 -3.22 -2.23", "H 4.05 -4.18 -1.61", "O 3.06 -1.75 -3.49", "O 0.70 5.03 -3.79", "Si -3.08 3.84 -3.11", "Si 1.95 -1.76 -4.66", "Si -1.83 1.43 -4.60", "O -2.80 2.66 -4.19", "Si 4.42 -2.58 -3.12"]}, "run_times": ["the ground state of a slab in VASP, in PBEsol and then r²SCAN and then HSE06, with its answer to a field (128 atoms): 1,771 s on 16 vCPUs (AMD EPYC).", "a core hole of a slab in VASP, in PBEsol and then r²SCAN and then HSE06, 7 runs (128 atoms): 694 to 976 s each on 16 vCPUs (AMD EPYC, Intel Xeon)."]}